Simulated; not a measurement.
{"formula": "Ni6InAs", "space_group": "P4/mmm", "property": "optical response and colour of a metal", "method": {"name": "r²SCAN", "program": "dft", "known_error": "In our tests on 21 metals, its reflectance near 633 nm missed the measured one by 4 percentage points in the median, but by 19 to 28 in copper, TiN and AuAl₂, and in an earlier test by 38 in VN."}, "notes": ["The spectrum is that of independent particles, without local fields or spin–orbit coupling. The free electrons' damping isn't calculated, but taken as 0.1 eV. The transitions between bands are smeared by 0.1 eV, and their lifetimes, which would smooth peaks and dips, are left out.", "A reflectance is a flat surface's at normal incidence, and the colour is that of its mirror reflection in daylight. They and ε are means over polarisations. The film is free-standing and has that mean ε, and the sunlight is AM1.5G. The sphere is far smaller than the wavelength, and a value for a range is a mean over photon energy.", "These are the figures of the magnetic order that is given, and can change much with that order. The plasma energy and colour can be far off if the moments are false.", "The lowest plasmon is taken as the first energy at which ε₁ rises through zero with an ε₂ under 2, or under 5 if that zero is sharp. The strongest peak of energy loss can lie far higher. Over 8 eV ε₁ often grazes zero, so the plasmon can be many eV wide, and another zero could have counted. Its energy hasn't been tested against measurement."], "caution": "The crystal's structure or ground state is in some doubt; see the notes after the results.", "structure": {"cell": {"a": 3.625, "c": 7.216}, "sites": [["Ni", "1a", 0, 0, 0], ["Ni", "1b", 0, 0, 0.5], ["Ni", "4i", 0, 0.5, 0.2662], ["In", "1c", 0.5, 0.5, 0], ["As", "1d", 0.5, 0.5, 0.5]], "relaxed_in": "r²SCAN", "starting_structure": "a calculated one from the Alexandria database"}, "values": {"unscreened_plasma_energy_of_free_electrons_eV": 2.39, "polarisation_of_plasmon_and_onset": "none, as they are those of the mean ε", "lowest_plasmon_eV": 17.07, "interband_onset_eV": null, "reflectance_percent": {"450 nm": 49, "550 nm": 65, "633 nm": 70, "650 nm": 71}, "permittivity_at_633_nm": {"ε1": -15, "ε2": 21}, "interband_ε2": {"0.5 eV": 46, "0.75 eV": 76, "1 eV": 71, "1.25 eV": 62, "1.5 eV": 48, "2 eV": 20, "3 eV": 9.9, "5 eV": 8.7}, "plasmonic_quality_−ε1/ε2_at_633_nm": 0.7, "colour_CIELAB": {"L*": 84, "a*": -1, "b*": 13, "C*": 13}, "sunlight_absorbed_by_an_opaque_piece_percent": 35, "daylight_through_a_10_nm_film_percent": 26, "width_of_hyperbolic_range_eV": 0.0, "absorption_of_a_small_sphere_in_water_um2_per_um3": {"400 to 700 nm": 20, "700 to 1350 nm": 2.7}, "mean_interband_ε2_from_800_to_2500_nm": 64}, "ground_state": {"method": "r²SCAN", "program": "dft", "energy_above_hull_meV_per_atom": 46, "magnetic_order": "ferromagnetic", "kind_of_order_is_decided_in_this_method": false}, "notes_on_the_results": {"notes": ["The mean ε₁ first rises through zero at 0.25 eV, but with an ε₂ of 71 that is too damped to count as a plasmon. The lowest zero that is sharp, or has little loss, is the plasmon at 17.07 eV.", "Up to 8 eV, the mean ε₂ of the transitions between bands has a local peak of 83 at 0.8 eV. It is already over 1 at 0.3 eV, the lowest energy that is looked at, so no onset is given. A clear window, in which it stays under 1 just above the plasmon, is looked for only where the plasmon lies under 5 eV.", "The absorption of a small sphere of it in water has no strong, clear peak between 0.5 and 5 eV, but rises to 56 μm² per μm³ by 5 eV. The sphere's plasmon needs ε₁ near −3.5 and a small ε₂.", "From 4.46 eV to 4.81 eV, ε₁ is negative for one polarisation and positive for another, and that is the widest of several such stretches. But to count as hyperbolic it has to be larger in size than ε₂ in both, and no such range is 0.05 eV wide. Within that stretch it comes nearest at 4.54 eV, where ε is 0.72 + 7.8i across c and −0.72 + 8.7i along c.", "The remaining notes are on the crystal's structure and ground state.", "The magnetic order is undecided, since the lowest states are too close to rank with confidence. DFT often gives a metal weak moments that the real one lacks, so this one's may not be real."]}, "run_times": {"this_property": ["r²SCAN single point with independent-particle optics (8 atoms, 968 k-points, 484-point k-mesh for the optics, 132 bands, k·p interpolation between the k-points, spin-polarised): 3.3 min on 4 vCPUs (AMD EPYC)."]}}